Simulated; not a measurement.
{"formula": "CaZnIrO5", "space_group": "C2/c", "property": "refractive index and optical absorption", "method": {"name": "r²SCAN by independent particles, moved to HSE06's gap, without excitons, local fields, phonons or spin–orbit coupling", "program": "dft", "known_error": "We have no test on magnets, and in our tests on 54 other crystals with direct gaps over 1.2 eV, it missed the refractive index measured below the gap by 3% on average."}, "notes": ["Spin–orbit coupling, which is left out, may change the gap and this spectrum.", "The onsets share the error of HSE06's gap. In our one test on a magnet of a 4d or 5d metal HSE06's gap was about 2 eV wider than the measured one, and in 44 magnetic insulators of 3d metals it missed by 0.7 eV on average.", "The remaining notes are on the crystal's structure and ground state.", "The ground state's band edges weren't searched for again with spin–orbit coupling, so its gap with that may be too wide. The ground state's two gaps alone don't show whether spin–orbit coupling has inverted the bands.", "With spin–orbit coupling a gap in r²SCAN is usually too narrow, unless the bands are inverted, so it needn't be nearer the real one than the gap without.", "The magnetic orders were compared without spin–orbit coupling, which is strong on Ir, and can change which is lowest.", "r²SCAN can choose the wrong magnetic order, or give one to a crystal that really has none."], "caution": "Some of these results are doubtful; see the notes after them.", "values": {"refractive_index_at_long_wavelengths": 2.85, "electronic_permittivity": 8.1, "refractive_index_at_589_nm": 3.75, "refractive_index_at_589_nm_by_polarisation": {"along b": 3.35, "nearly perpendicular to the ab plane": 3.95, "at 3° from a": 4.04}, "birefringence_at_long_wavelengths": 0.087, "birefringence_at_589_nm": 0.693, "abbe_number": null, "onset_of_direct_absorption_at_1_per_μm_eV": 1.58, "onset_above_band_gap_eV": 0.15, "onset_of_direct_absorption_at_10_per_μm_eV": 1.8, "direct_absorption_at_589_nm_per_μm": 24, "efficiency_of_an_ideal_solar_cell_0.5_μm_thick_by_direct_absorption_percent": 27.2}, "structure": {"cell": {"a": 6.428, "b": 9.24, "c": 7.143, "beta": 111.55}, "sites": [["Ca", "4e", 0, 0.3434, 0.25], ["Zn", "4e", 0, 0.6863, 0.25], ["Ir", "4a", 0, 0, 0], ["O", "4e", 0, 0.0808, 0.25], ["O", "8f", 0.1131, 0.1871, 0.6022], ["O", "8f", 0.1946, 0.4453, 0.9433]], "relaxed_in": "r²SCAN", "starting_structure": "a calculated one from the Alexandria database"}, "ground_state": {"method": "r²SCAN", "program": "dft", "energy_above_hull_meV_per_atom": 42, "magnetic_order": "antiferromagnetic"}, "notes_on_the_results": {"notes": ["Every transition is moved up by 1.05 eV, which makes the least direct gap 1.57 eV, as in HSE06. The band gap in HSE06 is 1.43 eV, and without phonons nothing is absorbed between the two.", "The transition across r²SCAN's least direct gap is weak: its Kane energy 2|p|²/m is 0.03 eV, as a mean over polarisations. That is summed over the 2 transitions within about 0.03 eV of the lowest. No transition at that point up to 3.0 eV higher has a mean Kane energy of 1 eV.", "The polarisations' onsets lie close together: their spread, from where one reaches 1 per μm to where all do, is 0.04 eV.", "Up to 9 eV, the mean ε₂, smoothed by 0.1 eV, has peaks of 13 at 2.2 eV, 9.2 at 3.1 eV and 4.7 at 7.3 eV.", "Light of 589 nm lies above the direct gap, so the index there is the real part of a complex one, which we haven't tested and which can change fast with the wavelength. The mean index doesn't rise from 656 nm to 486, where it is 3.90 and 2.12, so it has no Abbe number.", "Sunlight (AM1.5G) offers 31.6 mA/cm² above the band gap of 1.43 eV, of which a film 500 nm thick on a mirror, with no reflection at its front, absorbs 26.1 by direct transitions. With only the radiative loss of a perfect absorber with that gap, a film's efficiency would be 27.2%. That is as uncertain as the absorption near the edge.", "The shift exceeds the gap that it corrects, so the strength of the absorption near the edge is uncertain. Where that absorption is strong, the index is uncertain too, even at long wavelengths. In a magnet one shift for all transitions is crude, and those within an ion's own shell, which colour many such crystals, are missing. If p, d or f levels of Ir form a band edge, spin–orbit coupling mixes them, which can brighten a weak or forbidden transition, though not one that parity forbids.", "HSE06 can hold up moments and open a false gap in a compound of a 4d or 5d metal that is really a metal, as many ruthenates and molybdates are.", "The remaining notes are on the crystal's structure and ground state.", "Without a U, the gap in r²SCAN of a compound with moments on an open d shell can be several times too narrow."]}, "run_times": {"this_property": ["HSE06 single point with band energies (32 atoms, 24 k-points, bands at 9 k-points, spin-polarised): 73 s on 16 vCPUs (AMD EPYC).", "r²SCAN single point with independent-particle optics (32 atoms, 96 k-points, 24-point k-mesh for the optics, 267 bands, k·p interpolation between the k-points, spin-polarised): 2.2 min on 16 vCPUs (AMD EPYC).", "r²SCAN single point with independent-particle optics (32 atoms, 96 k-points, 1 k-point for the optics, 80 empty bands, spin-polarised): 48 s on 16 vCPUs (AMD EPYC).", "Together these used 67 vCPU-minutes."]}}